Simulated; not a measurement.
{"formula": "Li2CdGeO4", "space_group": "Pmn2_1", "property": "refractive index and optical absorption", "method": {"name": "r²SCAN by independent particles, moved to HSE06's gap, without excitons, local fields, phonons or spin–orbit coupling", "program": "dft", "known_error": "In our tests on 54 crystals with direct gaps over 1.2 eV, it missed the refractive index measured below the gap by 3% on average, while Abbe numbers were about a quarter too high, and absorption near the edge was often only half the measured."}, "notes": ["The remaining notes are on the crystal's structure and ground state.", "The gap in r²SCAN is typically 20 to 30% too narrow, by our tests."], "structure": {"cell": {"a": 6.656, "b": 5.436, "c": 5.13}, "sites": [["Li", "4b", 0.25, 0.1705, 0], ["Cd", "2a", 0, 0.6834, 0.0039], ["Ge", "2a", 0, 0.3143, 0.4935], ["O", "2a", 0, 0.2957, 0.1507], ["O", "2a", 0, 0.6315, 0.5733], ["O", "4b", 0.2124, 0.1649, 0.6222]], "relaxed_in": "r²SCAN", "starting_structure": "a measured one from the Crystallography Open Database"}, "values": {"refractive_index_at_long_wavelengths": 1.78, "electronic_permittivity": 3.16, "refractive_index_at_589_nm": 1.81, "refractive_index_at_589_nm_by_polarisation": {"along a": 1.81, "along b": 1.8, "along c": 1.82}, "birefringence_at_long_wavelengths": 0.018, "birefringence_at_589_nm": 0.02, "abbe_number": 34, "onset_of_direct_absorption_at_1_per_μm_eV": 4.35, "onset_above_band_gap_eV": 0.17, "onset_of_direct_absorption_at_10_per_μm_eV": 4.87, "direct_absorption_at_589_nm_per_μm": 0, "efficiency_of_an_ideal_solar_cell_0.5_μm_thick_by_direct_absorption_percent": 0.0}, "ground_state": {"method": "r²SCAN", "program": "dft", "energy_above_hull_meV_per_atom": 0, "magnetic_order": "none"}, "notes_on_the_results": {"notes": ["Every transition is moved up by 1.08 eV, which makes the least direct gap 4.34 eV, as in HSE06. The band gap in HSE06 is 4.18 eV, and without phonons nothing is absorbed between the two.", "The transition across r²SCAN's least direct gap, at Γ, is allowed: its Kane energy 2|p|²/m is 3.95 eV, as a mean over polarisations (0.00 along a, 5.7 along b and 6.1 along c). That is summed over the 2 transitions within about 0.03 eV of the lowest. Another strong transition lies only 0.07 eV higher, and isn't counted.", "The polarisations' onsets lie close together: their spread, from where one reaches 1 per μm to where all do, is 0.07 eV.", "Up to 11 eV, the mean ε₂, smoothed, has peaks of 2.6 at 7.3 eV, 2.4 at 9.0 eV and 2.4 at 9.9 eV.", "The onsets share the error of HSE06's gap. In our tests on crystals other than halides to which it gave 4 to 6 eV, HSE06 missed 14 measured band gaps by 0.4 eV on average, nearly always too narrow, and 28 edges of absorption by as much, either way."]}, "run_times": {"this_property": ["HSE06 single point with band energies (16 atoms, 36 k-points, bands at 8 k-points): 38 s on 16 vCPUs (Intel Xeon).", "r²SCAN single point with independent-particle optics, 2 runs (16 atoms, 96 k-points): 15 s (1 k-point for the optics, 25 empty bands) and 3.4 min (43 empty bands) on 4 vCPUs (AMD EPYC).", "Together these used 25 vCPU-minutes."]}}